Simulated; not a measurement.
{"formula": "PdInIrO6", "space_group": "P-31c", "property": "magnetic ordering temperature, exchange couplings and magnons", "method": {"name": "r²SCAN linear response, with a classical Monte Carlo", "program": "The DFT code and UppASD 6.0.2"}, "notes": ["These values belong to the calculated collinear order, which may well not be the real one, and another order would have others.", "The spins are turned slightly, with all the electrons free to relax, and the energy is mapped on E = −Σ J e·e over pairs of unit vectors, so a positive J favours parallel spins.", "The Curie–Weiss temperature is much rougher than an ordering temperature, and can have the wrong sign where couplings compete.", "A coupling's neighbours are the number of such pairs that an atom of its first site has, on average.", "The values leave out spin–orbit coupling.", "The remaining notes are on the crystal's structure and ground state.", "Without a U, r²SCAN can turn an insulating oxide or halide with moments into a metal.", "The magnetic orders were compared without spin–orbit coupling, which is strong on Ir, and can change which is lowest.", "r²SCAN can give a metal moments that are too large, or that the real one lacks, and can choose the wrong order."], "caution": "Some of these results are doubtful; see the notes after them.", "structure": {"cell": {"a": 5.157, "c": 9.037}, "sites": [["Pd", "2c", "1/3", "2/3", 0.25], ["In", "2b", 0, 0, 0], ["Ir", "2d", "2/3", "1/3", 0.25], ["O", "12i", 0.0063, 0.3576, 0.6327]], "relaxed_in": "r²SCAN", "starting_structure": "a calculated one from the Alexandria database"}, "values": {"neel_temperature_K": 160, "mean_field_temperature_K": 270, "curie_weiss_temperature_K": 258, "model_keeps_the_order": true, "magnon_bandwidth_meV": 108, "fastest_magnon_speed_km_per_s": 6.0, "slowest_magnon_speed_km_per_s": 0.95, "mean_spins_with_what_they_induce_μB": {"Ir": 1.96}, "chief_couplings": [{"pair": "Ir–Ir", "distance_Å": 5.16, "neighbours": 6, "spins": "parallel", "J_meV": 11.4}, {"pair": "Ir–Ir", "distance_Å": 5.41, "neighbours": 6, "spins": "opposed", "J_meV": -0.9}, {"pair": "Ir–Ir", "distance_Å": 7.48, "neighbours": 6, "spins": "opposed", "J_meV": 0.48}]}, "ground_state": {"method": "r²SCAN", "program": "dft", "energy_above_hull_meV_per_atom": 106, "magnetic_order": "antiferromagnetic", "kind_of_order_is_decided_in_this_method": false}, "notes_on_the_results": {"notes": ["An oxide or a halide without a gap is often a false metal, whose couplings can be far from the real crystal's.", "In this calculation it is a metal. The moment on O (0.14 μB) counts as induced, and not as a spin. Induced moments are by Hirshfeld's partitioning.", "All of one atom's couplings add up to: Ir +69.9 meV. In such a sum each counts as positive where it favours this order. The model fades them out between 12 and 24 Å, and each sum is of the faded ones, though the chief couplings are given whole. In the model, parallel spins lie 1.6 meV per spin above this order, with the structure held.", "In the model this order is stable against every small turn, so no spiral, canting or other order lies lower.", "In one direction its order has next to no stiffness, since its layers or chains are hardly coupled or since couplings cancel, and a lone layer or chain of such spins never quite orders. So the Monte Carlo's figure is only an estimate: the temperature at which the order spreads across the finite sample that was simulated, or across one of its layers. Whether and where the real crystal orders would depend on its anisotropy and on quantum fluctuations, which are left out.", "The magnons are from linear spin-wave theory without anisotropy. The higher magnons would be broadened by the electrons' spin flips.", "The response is on a k-mesh of 600 points, with a smearing of 0.1 eV.", "A metal's distant couplings converge slowly. In our test on 142 metals of up to 16 atoms, by the force theorem, a k-mesh 1.5 times as fine, with the couplings faded out by 36 Å, changed the mean-field temperature by a median 1%. It changed those stiffnesses and magnon speeds that we would give as values by a median 3%, and one in ten by over 14%, and it reversed the order's stability against small turns in 9 of the metals.", "The remaining notes are on the crystal's structure and ground state.", "The magnetic order is undecided, since the lowest states are too close to rank with confidence.", "The Ir ions lie on a symmetry axis and, by a rough count from the net moment, may have their d level partly filled. Uniform strains that split it led to no clearly lower state, but no run started from a Jahn–Teller distortion that alternates from ion to ion. So r²SCAN could have missed a gap that needs such a distortion, or an order of the orbitals or charges."]}, "run_times": {"this_property": ["r²SCAN single point (18 atoms, 75 k-points, spin-polarised, light settings): 14 s on 4 vCPUs (AMD EPYC).", "r²SCAN single point with exchange couplings (18 atoms, 600 k-points, spin-polarised): 11 min on 8 vCPUs (Intel Xeon).", "UppASD, classical Heisenberg Monte Carlo temperature scan with the model's ground state and spin waves (2 spins and 562 couplings per cell, supercells of some thousands of spins): 5.2 min on 2 vCPUs (AMD EPYC).", "Together these used 1.7 vCPU-hours."]}}